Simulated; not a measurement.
{"formula": "CoPtO2", "space_group": "R-3m", "property": "lattice thermal conductivity", "of": {"temperature_K": 600}, "method": {"name": "the phonons' Boltzmann equation with three-phonon, four-phonon and isotope scattering but none by electrons, and wave-like tunnelling between branches, on forces from r²SCAN+U", "program": "The DFT code, phono3py 4.13 and FourPhonon 1.3, with our own scripts for the force constants", "known_error": "In our test on six metals, against the lattice's part in published calculations that have the electrons' scattering, three came within 15% and three were about 2 to 4 times too high, and four carbides and nitrides that we checked for their high values were 4 to 9 times too high."}, "notes": ["The crystal is taken as perfectly ordered, and any mixing of its elements on one kind of site, as in a solid solution, would usually lower the conductivity, and greatly if their masses differ widely.", "The conductivity is a mean over directions, for the perfect lattice as it is at 0 K, whether or not that survives to this temperature.", "The force constants were fitted to the forces in 108 randomly displaced supercells, without the long-range forces of Born charges, which need a gap.", "The strongest bonds set the cubic forces' share, which says little of a loosely held atom.", "The carriers' medians are weighted by the heat that each mode carries, and that of the free path needn't be the product of the other two. These medians follow whichever modes still carry the heat, so more scattering can raise them.", "Branches are counted from the lowest at each wavevector.", "The phonons' mesh has 3,969 wavevectors, and a listed mode's share of the heat is that of all its equivalent wavevectors together. The modes nearest Γ also stand for the longer waves that the mesh misses, so their shares, and those of the lowest frequencies, depend on the mesh.", "The grains' walls are taken to scatter every phonon.", "The heat capacity and the diffusivity too are the vibrations' alone.", "The supercells' electrons are smeared by 0.2 eV, which weakens any anomaly that comes from the Fermi surface.", "Wavevectors q are in the reciprocal axes of the conventional cell.", "The values leave out spin–orbit coupling."], "caution": "The crystal's structure or ground state is in some doubt; see the notes after the results.", "values": {"conductivity_W_per_m_K": 53, "conductivity_by_axis_W_per_m_K": {"a": 52, "b": 52, "c": 54}, "isotopically_pure_conductivity_W_per_m_K": 53, "conductivity_in_100_nm_grains_W_per_m_K": 28, "lattice_thermal_diffusivity_mm2_per_s": 14, "isochoric_heat_capacity_MJ_per_m3_K": 3.63, "heat_carriers": {"median_free_path_nm": 64, "median_speed_km_per_s": 3.6, "median_lifetime_ps": 18, "percent_of_heat_capacity_that_carries_half_the_heat": 2.9}, "frequency_below_which_heat_is_carried_cm-1": {"50%": 113, "90%": 320}, "percent_of_heat_by_frequency_cm-1": {"0 to 50": 18, "50 to 100": 25, "100 to 150": 16, "150 to 200": 9, "200 to 250": 11, "250 to 300": 8, "300 to 350": 5, "350 to 400": 3, "over 400": 4}, "percent_of_heat_by_branch": {"1": 19, "2": 20, "3": 20, "4": 18, "5": 14, "6": 7, "7 to 12": 3}, "modes_that_carry_the_most_heat": [{"branch": 1, "at": "q = (1/21, 0, 0)", "equivalent_wavevectors": 6, "frequency_cm-1": 18, "speed_km_per_s": 2.8, "lifetime_ps": 880, "percent_of_heat": 3.8}, {"branch": 1, "at": "q = (0, 0, 1/3)", "equivalent_wavevectors": 2, "frequency_cm-1": 18, "speed_km_per_s": 2.9, "lifetime_ps": 1600, "percent_of_heat": 2.6}, {"branch": 2, "at": "q = (0, 0, 1/3)", "equivalent_wavevectors": 2, "frequency_cm-1": 18, "speed_km_per_s": 2.9, "lifetime_ps": 1600, "percent_of_heat": 2.6}, {"branch": 3, "at": "q = (1/21, 0, 1/3)", "equivalent_wavevectors": 6, "frequency_cm-1": 55, "speed_km_per_s": 6.7, "lifetime_ps": 85, "percent_of_heat": 1.8}, {"branch": 3, "at": "q = (0, 0, 1/3)", "equivalent_wavevectors": 2, "frequency_cm-1": 48, "speed_km_per_s": 7.6, "lifetime_ps": 160, "percent_of_heat": 1.8}, {"branch": 3, "at": "q = (0, 1/21, 1/3)", "equivalent_wavevectors": 6, "frequency_cm-1": 56, "speed_km_per_s": 6.6, "lifetime_ps": 73, "percent_of_heat": 1.5}, {"branch": 3, "at": "q = (1/21, 1/21, 1/3)", "equivalent_wavevectors": 12, "frequency_cm-1": 71, "speed_km_per_s": 5.2, "lifetime_ps": 47, "percent_of_heat": 1.0}, {"branch": 3, "at": "q = (1/21, 0, 2/3)", "equivalent_wavevectors": 6, "frequency_cm-1": 96, "speed_km_per_s": 6.4, "lifetime_ps": 61, "percent_of_heat": 0.9}], "heat_capacity_weighted_anharmonic_linewidth_percent_of_frequency": 0.58, "cubic_forces_at_classical_thermal_displacements_percent_of_harmonic": 16, "four_phonon_percent_of_heat_carrying_phonons_scattering": 13, "tunnelling_percent_of_conductivity": 0}, "structure": {"cell": {"a": 2.825, "c": 17.808}, "sites": [["Co", "3a", 0, 0, 0], ["Pt", "3b", 0, 0, 0.5], ["O", "6c", 0, 0, 0.3879]], "relaxed_in": "r²SCAN+U (U = 2.3 eV on Co)", "starting_structure": "a calculated one from the Materials Project"}, "ground_state": {"method": "r²SCAN+U", "program": "dft", "energy_above_hull_meV_per_atom": 0, "magnetic_order": "none"}, "notes_on_the_results": {"notes": ["In r²SCAN+U the crystal has no gap, or one of under 0.1 eV. Heat that electrons carry, which is most of a good metal's, is left out, and so is their scattering of phonons. In our test, InAs, InSb and black phosphorus, whose calculated gaps are under 0.1 eV, came within 13% of their measured conductivities. Cu, TiC and θ-TaN came within 15% of the lattice's part in published calculations that have that scattering, but W was 4 times as high. Al was about 2 to 3.5 times as high as published even without it.", "The conductivity would be 24% higher without four-phonon scattering, and 5% lower in the relaxation-time approximation.", "Our own correction for the longest sound waves, which phono3py's mesh samples poorly, gives 8% of the conductivity.", "A separate calculation of its harmonic spectrum, by frozen waves, found no imaginary mode at its own wavevectors.", "The remaining notes are on the crystal's structure and ground state.", "The crystal comes out as a metal with its U, which suits insulators: a U favours moments, and an order of charges or orbitals that would open a gap can be missed."]}, "run_times": {"this_property": ["Drawing of randomly displaced supercells: 1 s on 4 vCPUs (Intel Xeon).", "r²SCAN+U single point, 92 runs: from 16 s (20 atoms, 80 k-points) to 2.4 min (32 atoms, 140 k-points) on 16 vCPUs, summing to 65 min.", "r²SCAN+U single point, 20 runs: from 42 s (16 atoms, 100 k-points) to 3.0 min (20 atoms, 72 k-points) on 4 vCPUs, summing to 30 min.", "phono3py and FourPhonon, phonon Boltzmann transport with three-phonon scattering and randomly sampled four-phonon processes, after a fit of force constants to given forces (4 atoms, 3,969 three-phonon q-points): 4.4 min on 16 vCPUs (AMD EPYC).", "Together these used 20 vCPU-hours."]}}